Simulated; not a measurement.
{"formula": "Y4C5", "space_group": "Pbam", "property": "core-level shift in X-ray photoemission", "of": {"line": "C 1s", "reference": "graphite, in space group 194"}, "method": {"name": "r²SCAN without spin–orbit coupling, with a core electron lifted to the Fermi level on one atom in a supercell of 72 atoms, and the valence electrons relaxed (ΔSCF). Our own script subtracts the reference crystal's result", "program": "VASP 6.6.1", "known_error": "In our tests on 43 lines of metals it missed the measured shifts by 0.3 eV on average, and Pd's and Pt's in intermetallics were about 0.6 too high."}, "notes": ["The sites of C are numbered as the structure lists them, and a value without a site is the mean over its atoms.", "A positive shift is a higher binding energy than the reference's. The initial-state part is from the level's depth in the ground state, and the screening part is positive where the hole is screened less well than in the reference. Satellites, vibrations and surfaces are left out.", "The level's depth is from the crystal's own cell, and the screening part from two runs of the supercell with the same settings, with the hole and without. There the hole's atom is a species of its own, and the others may have softer PAW files.", "The reference was calculated at its measured structure."], "structure": {"cell": {"a": 6.592, "b": 11.963, "c": 3.673}, "sites": [["Y", "4g", 0.1067, 0.1957, 0], ["Y", "4h", 0.2434, 0.9574, 0.5], ["C", "2a", 0, 0, 0], ["C", "4h", 0.0992, 0.656, 0.5], ["C", "4h", 0.1387, 0.7645, 0.5]], "relaxed_in": "r²SCAN", "starting_structure": "a calculated one from the Materials Project"}, "values": {"binding_energy_from_the_fermi_level_eV": 282.29, "binding_energy_shift_eV": -2.11, "initial_state_part_eV": -0.82, "screening_part_eV": -1.29, "binding_energy_from_the_fermi_level_by_site_eV": {"C1": 281.15, "C2": 282.78, "C3": 282.38}, "binding_energy_shift_by_site_eV": {"C1": -3.25, "C2": -1.62, "C3": -2.02}, "initial_state_part_by_site_eV": {"C1": -1.82, "C2": -0.27, "C3": -0.86}, "screening_part_by_site_eV": {"C1": -1.43, "C2": -1.34, "C3": -1.16}, "counted_from": "the Fermi level", "reference_counted_from": "the Fermi level"}, "ground_state": {"method": "r²SCAN", "program": "our DFT code", "energy_above_hull_meV_per_atom": 0, "magnetic_order": "none"}, "run_times": {"this_property": ["VASP, r²SCAN ground state with its core levels, 2 runs: 23 s (4 atoms, 7,290 k-points) and 3.2 min (18 atoms, 300 k-points) on 16 vCPUs (AMD EPYC).", "VASP, r²SCAN ΔSCF core-level binding energy from a ground state and a core-hole run, 4 runs: from 6.3 min (96 atoms, 48 k-points) to 27 min (72 atoms, 32 k-points) on 16 vCPUs, summing to 71 min.", "Together these used 20 vCPU-hours.", "Its runs, timed or not, include those on its reference."]}}